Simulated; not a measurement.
{"series": "A molecule breaks one of a surface atom's bonds (the etchant: H₂O₂; the proton's relay: none; the surface: Si(100)-(2×1), with one H on each dimer atom; the site: 1; the bond: to *Si (a back bond); the atom's end groups: H; the atom's bonds to the solid: 3)", "what_changes": "the reacting element", "about": "These values are gathered from the members' own records, and the series may have further members that aren't given here. A pair of members is compared in the methods that have both. The methods disagree on it if two put it in opposite orders, each by more than any stated margin, and it's otherwise too close to tell if one is within that margin. Signs are counted likewise. A percentage is null where the mean size is within the margin. Agreement between methods doesn't show that they're right.", "quantities": [{"quantity": "the adsorption energy, in eV", "methods_and_checks": ["Plane-wave PAW DFT on slabs in the DFT code, with no zero-point terms. A learned potential proposed the structures, r²SCAN+rVV10 converged them, and any other method is a single point on those. Where 17 saddles from the same search were set against experiments, mostly for small molecules on silicon and metals, r²SCAN+rVV10's energy from the gas was off by 0.38 eV on average (70% of their mean size), and too low in 16. Against seven measured activation energies of eliminations from silanes, halodisilanes and germanes in the gas, r²SCAN+rVV10 with zero-point terms was off by 0.18 eV on average (8%), and missed our mark on the changes between like reactions (0.28 eV off, or about 100% of their mean size). On those molecules ωB97M-V (7%) and CCSD(T) (5%) met our marks. The highest step of one atom's removal didn't predict the measured activation energies of eight whole etches of Si and SiO₂, and missed our mark. Three of those, all by halogens or their atoms, had a stage for which no path to a stable product was found, and the other five were off by 0.8 eV on average (about 80%). RPBE has no dispersion term, so can put a state that dispersion binds, as it does a large adsorbed molecule, far too high. The methods' agreement is therefore also counted without it."], "members": [{"member": "Ge", "note": "Its own record lists a doubt. A search for the etchant's first reaction there has a record of its own.", "r²SCAN+rVV10": -0.31, "HSE06-D3(BJ)": -0.27, "rev-vdW-DF2": -0.27, "RPBE": 0.15, "ωB97M-V": -0.3}, {"member": "Si", "note": "Its own record lists a doubt. A search for the etchant's first reaction there has a record of its own.", "r²SCAN+rVV10": -0.3, "HSE06-D3(BJ)": -0.27, "rev-vdW-DF2": -0.27, "RPBE": 0.14, "ωB97M-V": -0.3}], "agreement": {"margin": 0.03, "all methods but RPBE": {"on_each_member's_sign": {"agree": 2, "disagree": 0}, "on_each_pair's_order": {"agree": 0, "disagree": 0, "too_close_to_tell": 1}}, "all methods": {"on_each_member's_sign": {"agree": 0, "disagree": 2}, "on_each_pair's_order": {"agree": 0, "disagree": 0, "too_close_to_tell": 1}}, "HSE06-D3(BJ) against r²SCAN+rVV10": {"on_each_member's_sign": {"agree": 2, "disagree": 0}, "on_each_pair's_order": {"agree": 0, "disagree": 0, "too_close_to_tell": 1}, "mean_difference": 0.035, "mean_absolute_difference_as_percent_of_the_mean_size": 11.5, "mean_absolute_difference_in_changes_between_members_as_percent_of_their_mean_size": null}, "rev-vdW-DF2 against r²SCAN+rVV10": {"on_each_member's_sign": {"agree": 2, "disagree": 0}, "on_each_pair's_order": {"agree": 0, "disagree": 0, "too_close_to_tell": 1}, "mean_difference": 0.035, "mean_absolute_difference_as_percent_of_the_mean_size": 11.5, "mean_absolute_difference_in_changes_between_members_as_percent_of_their_mean_size": null}, "ωB97M-V against r²SCAN+rVV10": {"on_each_member's_sign": {"agree": 2, "disagree": 0}, "on_each_pair's_order": {"agree": 0, "disagree": 0, "too_close_to_tell": 1}, "mean_difference": 0.005, "mean_absolute_difference_as_percent_of_the_mean_size": 1.6, "mean_absolute_difference_in_changes_between_members_as_percent_of_their_mean_size": null}, "RPBE against r²SCAN+rVV10": {"on_each_member's_sign": {"agree": 0, "disagree": 2}, "on_each_pair's_order": {"agree": 0, "disagree": 0, "too_close_to_tell": 1}, "mean_difference": 0.45, "mean_absolute_difference_as_percent_of_the_mean_size": 147.5, "mean_absolute_difference_in_changes_between_members_as_percent_of_their_mean_size": null}}}, {"quantity": "the reaction energy, in eV", "methods_and_checks": ["Plane-wave PAW DFT on slabs in the DFT code, with no zero-point terms. A learned potential proposed the structures, r²SCAN+rVV10 converged them, and any other method is a single point on those. Where 17 saddles from the same search were set against experiments, mostly for small molecules on silicon and metals, r²SCAN+rVV10's energy from the gas was off by 0.38 eV on average (70% of their mean size), and too low in 16. Against seven measured activation energies of eliminations from silanes, halodisilanes and germanes in the gas, r²SCAN+rVV10 with zero-point terms was off by 0.18 eV on average (8%), and missed our mark on the changes between like reactions (0.28 eV off, or about 100% of their mean size). On those molecules ωB97M-V (7%) and CCSD(T) (5%) met our marks. The highest step of one atom's removal didn't predict the measured activation energies of eight whole etches of Si and SiO₂, and missed our mark. Three of those, all by halogens or their atoms, had a stage for which no path to a stable product was found, and the other five were off by 0.8 eV on average (about 80%). RPBE has no dispersion term, so can put a state that dispersion binds, as it does a large adsorbed molecule, far too high. The methods' agreement is therefore also counted without it."], "members": [{"member": "Ge", "note": "Its own record lists a doubt. A search for the etchant's first reaction there has a record of its own.", "r²SCAN+rVV10": -3.48, "HSE06-D3(BJ)": -3.27, "rev-vdW-DF2": -3.28, "RPBE": -2.61, "ωB97M-V": -3.49}, {"member": "Si", "note": "Its own record lists a doubt. A search for the etchant's first reaction there has a record of its own.", "r²SCAN+rVV10": -4.17, "HSE06-D3(BJ)": -4.0, "rev-vdW-DF2": -3.87, "RPBE": -3.15, "ωB97M-V": -4.27}], "agreement": {"margin": 0.03, "all methods but RPBE": {"on_each_member's_sign": {"agree": 2, "disagree": 0}, "on_each_pair's_order": {"agree": 1, "disagree": 0}}, "all methods": {"on_each_member's_sign": {"agree": 2, "disagree": 0}, "on_each_pair's_order": {"agree": 1, "disagree": 0}}, "HSE06-D3(BJ) against r²SCAN+rVV10": {"on_each_member's_sign": {"agree": 2, "disagree": 0}, "on_each_pair's_order": {"agree": 1, "disagree": 0}, "mean_difference": 0.19, "mean_absolute_difference_as_percent_of_the_mean_size": 5.0, "mean_absolute_difference_in_changes_between_members_as_percent_of_their_mean_size": 5.8}, "rev-vdW-DF2 against r²SCAN+rVV10": {"on_each_member's_sign": {"agree": 2, "disagree": 0}, "on_each_pair's_order": {"agree": 1, "disagree": 0}, "mean_difference": 0.25, "mean_absolute_difference_as_percent_of_the_mean_size": 6.5, "mean_absolute_difference_in_changes_between_members_as_percent_of_their_mean_size": 14.5}, "ωB97M-V against r²SCAN+rVV10": {"on_each_member's_sign": {"agree": 2, "disagree": 0}, "on_each_pair's_order": {"agree": 1, "disagree": 0}, "mean_difference": -0.055, "mean_absolute_difference_as_percent_of_the_mean_size": 1.4, "mean_absolute_difference_in_changes_between_members_as_percent_of_their_mean_size": 13.0}, "RPBE against r²SCAN+rVV10": {"on_each_member's_sign": {"agree": 2, "disagree": 0}, "on_each_pair's_order": {"agree": 1, "disagree": 0}, "mean_difference": 0.945, "mean_absolute_difference_as_percent_of_the_mean_size": 24.7, "mean_absolute_difference_in_changes_between_members_as_percent_of_their_mean_size": 21.7}}}]}